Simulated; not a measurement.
{"formula": "V3Cr2Au", "space_group": "P4/mmm", "property": "magnetic ground state among collinear orders", "method": {"name": "r²SCAN", "program": "dft", "known_error": "On metals of V to Ni other than oxides and halides in our tests, it told rightly whether a magnet has a net moment or is an antiferromagnet in 82 of 96, made strong magnets' net moments 14% too large on average, and gave moments to 13 of 22 that have no magnetic order. Its competing phases and elements may have used any of our builds. Put on one zero, their energies agreed within 0.13 meV per atom in nine of ten, but about one magnetic run in fifty ended in another state."}, "notes": ["The moments are spins alone, and a site's is that within a sphere whose radius is about 0.4 of its atom's shortest bond.", "A label such as V1 counts that element's sites, in the structure's order.", "The values with spin–orbit coupling rest on a further run, with no atom moved and the spins started along c. All the others leave it out.", "The polarisation is averaged over about 0.1 eV.", "Moments that are too large can reverse the polarisation's sign, as they do in iron.", "r²SCAN puts the magnetic metals Cr, Fe and Co too low in energy beside many of their compounds, so one that has been made can seem unstable, most of all where that element is among its competing phases.", "In our tests r²SCAN made most magnetic metals' net moments too large, a few by over half. A weak moment can be several times too large, and even a large one may not be real.", "r²SCAN's large moments on V made several metals' volumes over 5% too large in our tests."], "caution": "Some of these results are doubtful; see the notes after them.", "values": {"magnetic_order": "ferrimagnetic", "kind_of_order_is_decided_in_this_method": true, "net_moment_μB_per_formula_unit": 1.59, "magnetisation_T": 0.22, "site_moments_μB": {"V1": 1.28, "V2": 1.58, "Cr": -1.73, "Au": 0.1}, "spin_polarisation_at_fermi_level_percent": 72, "with_spin_orbit": {"sizes_of_spin_moments_μB": {"V": {"from": 1.27, "to": 1.6}, "Cr": 1.73}, "net_spin_moment_μB_per_formula_unit": 1.69}, "without_it_on_the_same_k_points": {"sizes_of_spin_moments_μB": {"V": {"from": 1.28, "to": 1.63}, "Cr": 1.73}, "net_spin_moment_μB_per_formula_unit": 1.79}, "list_of_orders": [{"order": "the ground state's order (spins opposed in all of the Cr–V2 pairs at 2.53 Å, all of the Cr–V1 pairs at 2.60 Å and none of the V1–V2 pairs at 2.79 Å)", "energy_meV_per_magnetic_atom": -98}, {"order": "spins opposed in all of the Cr–V2 pairs at 2.53 Å (1.5 μB on only 2/3 of the V and 1.2 μB on Cr)", "energy_meV_per_magnetic_atom": -37}, {"order": "spins opposed in none of the Cr–V2 pairs at 2.53 Å, all of the Cr–V1 pairs at 2.60 Å and all of the V1–V2 pairs at 2.79 Å (0.3 to 0.6 μB on V and 0.5 μB on Cr)", "energy_meV_per_magnetic_atom": 0}]}, "structure": {"cell": {"a": 3.039, "c": 9.038}, "sites": [["V", "1a", 0, 0, 0], ["V", "2g", 0, 0, 0.3088], ["Cr", "2h", 0.5, 0.5, 0.1612], ["Au", "1d", 0.5, 0.5, 0.5]], "relaxed_in": "r²SCAN", "starting_structure": "a calculated one from the Alexandria database"}, "ground_state": {"method": "r²SCAN", "program": "dft", "energy_above_hull_meV_per_atom": 86}, "notes_on_the_results": {"notes": ["By their coarse meshes of k-points, the list's energies can be several meV off.", "Spins are opposed in all of the Cr–V2 pairs at 2.53 Å and in all of the Cr–V1 pairs at 2.60 Å.", "This is the lowest state found from 43 collinear starts. The list's distances and energies, per V or Cr atom, are from rougher runs with fewer k-points, on one structure close to the final one. With the two compared states relaxed and with the full k-points, this state lies 58 meV per V or Cr atom below the state without moments. The list leaves out further states, from +3.9 up."]}}